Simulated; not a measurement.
{"formula": "Cu12Mo3O16(SO4)5", "space_group": "Pm", "property": "relaxed structure and formation energy", "method": {"name": "r²SCAN+U (U = 3 eV on Cu and 2.7 eV on Mo)", "program": "dft", "known_error": "On oxides, oxysalts and halides of mono- and divalent Cu in our tests, each left out of the fit of its elements' energies, it missed measured formation enthalpies by 0.02 eV per atom on average. Its competing phases and elements may have used any of our builds. Put on one zero, their energies agreed within 0.13 meV per atom in nine of ten, but about one magnetic run in fifty ended in another state."}, "notes": ["The hull is built from a list of measured and predicted phases of these elements, in the same method. Most of those were relaxed by a learned potential and then loosely by DFT, which in a few left the potential's cell as it was.", "The energies of the metals with a U, and of O₂, F₂ and Cl₂, each have a shift that is fitted to measured formation enthalpies.", "A label such as Cu1 counts that element's sites, in the structure's order.", "Our list of phases has no other structure of this formula, so none was compared.", "The relaxed crystal is itself among the listed phases, one from the Materials Project.", "In our tests on ten oxides and oxychlorides of divalent Cu, the gap in r²SCAN with a U missed measured ones by 0.4 eV on average, and was from 1.0 too narrow to 0.4 too wide.", "r²SCAN+U can choose the wrong magnetic order, or give one to a crystal that really has none."], "caution": "Some of these results are doubtful; see the notes after them.", "values": {"formation_energy_eV_per_atom": -1.322, "energy_above_hull_meV_per_atom": 10, "band_gap_eV": 1.45, "gap_is_direct": true, "least_direct_gap_eV": 1.45, "density_g_per_cm3": 4.4, "volume_Å3_per_atom": 12.04, "magnetic_order": "ferrimagnetic", "kind_of_order_is_decided_in_this_method": false, "net_moment_μB_per_formula_unit": 0.0, "dimensions_of_bonding": 3, "is_polar": true, "nearest_neighbours_Å": {"S–O": 1.47, "Mo–O": 1.73, "Cu–O": 1.87}, "neighbours": {"Cu1": "5 O (2 at 1.87 to 1.88 and 3 at 2.19 to 2.34 Å, the nearest two 178° apart) [distorted CuO₅ square pyramid]", "Cu2, Cu4 and Cu8": "6 O at 1.88 to 2.26 Å [CuO₆ octahedron, uneven bonds, angles 77 to 103°]", "Cu3, Cu5 and Cu7": "5 O (4 at 1.92 to 1.96 and 1 at 2.48 to 2.60 Å) [more O from 3.01 Å]", "Cu6 and Cu9": "6 O (4 at 1.89 to 2.09 and 2 at 2.29 to 2.37 Å) [CuO₆ octahedron, uneven bonds, angles 75 to 105°]", "Cu10": "6 O (4 at 1.90 to 2.05 and 2 at 2.42 to 2.48 Å) [CuO₆ octahedron, uneven bonds, angles 74 to 107°]", "Mo1, Mo2 and Mo3": "4 O at 1.73 to 1.79 Å [MoO₄ tetrahedron]", "S1, S2, S3, S4 and S5": "4 O at 1.47 to 1.50 Å", "O1, O4, O6, O9, O17 and O19": "1 Mo at 1.73 to 1.76 Å and 1 Cu at 1.88 to 2.04 Å (Mo–O–Cu 139 to 176°)", "O2, O7, O11, O14 and O16": "1 S at 1.47 to 1.48 Å and 1 Cu at 1.88 to 1.99 Å (S–O–Cu 141 to 178°)", "O3, O20, O21, O22, O25, O26 and O28": "1 S at 1.47 to 1.50 Å and 2 Cu at 2.04 to 2.48 Å", "O5, O10, O13 and O18": "4 Cu at 1.87 to 1.99 Å", "O8 and O15": "1 S at 1.47 to 1.48 Å and 2 Cu (1 at 2.03 to 2.24 and 1 at 2.53 to 2.60 Å)", "O12": "1 S at 1.47 Å and 1 Cu at 2.12 Å (S–O–Cu 141°)", "O23, O24 and O27": "1 Mo at 1.78 to 1.79 Å and 2 Cu (1 at 1.93 and 1 at 2.34 to 2.48 Å)"}, "shortest_distances_of_other_pairs_Å": {"Cu–Cu": 2.98, "Cu–Mo": 3.49}, "lowest_mixture_of_other_formulas": [{"formula": "Cu3MoO5(SO4)", "space_group": "Pnma", "share_of_atoms": 0.75, "formation_energy_eV_per_atom": -1.357, "structure_is_from": "the Materials Project"}, {"formula": "CuSO4", "space_group": "Pnma", "share_of_atoms": 0.214, "formation_energy_eV_per_atom": -1.33, "structure_is_from": "the Materials Project"}, {"formula": "CuO", "space_group": "C2/c", "share_of_atoms": 0.036, "formation_energy_eV_per_atom": -0.813, "structure_is_from": "the Materials Project"}], "energy_above_that_mixture_meV_per_atom": 10}, "structure": {"cell": {"a": 7.398, "b": 6.786, "c": 13.426, "beta": 90.19}, "sites": [["Cu", "1a", 0, 0, 0], ["Cu", "1a", 0.1404, 0, 0.2146], ["Cu", "1a", 0.4694, 0, 0.8302], ["Cu", "1a", 0.6437, 0, 0.6175], ["Cu", "1b", 0.1574, 0.5, 0.5068], ["Cu", "1b", 0.4689, 0.5, 0.1158], ["Cu", "1b", 0.6633, 0.5, 0.3289], ["Cu", "1b", 0.9917, 0.5, 0.7277], ["Cu", "2c", 0.3173, 0.2507, 0.6676], ["Cu", "2c", 0.8146, 0.2546, 0.1577], ["Mo", "1a", 0.0608, 0, 0.4748], ["Mo", "1a", 0.5598, 0, 0.3577], ["Mo", "1b", 0.5657, 0.5, 0.8618], ["S", "1a", 0.4854, 0, 0.0703], ["S", "1a", 0.9883, 0, 0.7642], ["S", "1b", 0.0759, 0.5, 0.9755], ["S", "1b", 0.1417, 0.5, 0.2605], ["S", "1b", 0.6519, 0.5, 0.5726], ["O", "1a", 0.0106, 0, 0.3485], ["O", "1a", 0.0682, 0, 0.8655], ["O", "1a", 0.2855, 0, 0.0751], ["O", "1a", 0.3523, 0, 0.2931], ["O", "1a", 0.4215, 0, 0.6898], ["O", "1a", 0.5104, 0, 0.4839], ["O", "1a", 0.5527, 0, 0.9672], ["O", "1a", 0.7896, 0, 0.7636], ["O", "1a", 0.8551, 0, 0.5395], ["O", "1a", 0.923, 0, 0.1329], ["O", "1b", 0.0875, 0.5, 0.3657], ["O", "1b", 0.12, 0.5, 0.8691], ["O", "1b", 0.2095, 0.5, 0.6488], ["O", "1b", 0.246, 0.5, 0.0331], ["O", "1b", 0.3413, 0.5, 0.2498], ["O", "1b", 0.5881, 0.5, 0.4685], ["O", "1b", 0.603, 0.5, 0.9899], ["O", "1b", 0.7041, 0.5, 0.1875], ["O", "1b", 0.7747, 0.5, 0.8008], ["O", "1b", 0.8505, 0.5, 0.5806], ["O", "2c", 0.0555, 0.1774, 0.7114], ["O", "2c", 0.0672, 0.3225, 0.211], ["O", "2c", 0.1847, 0.217, 0.5077], ["O", "2c", 0.4446, 0.2833, 0.8266], ["O", "2c", 0.5553, 0.1765, 0.1225], ["O", "2c", 0.5786, 0.3233, 0.6241], ["O", "2c", 0.6845, 0.2165, 0.3268], ["O", "2c", 0.9669, 0.321, 0.0023]], "relaxed_in": "r²SCAN+U (U = 3 eV on Cu and 2.7 eV on Mo)", "before_relaxation": {"source": "a calculated one from the Materials Project", "space_group": "Pm", "cell": {"a": 7.486, "b": 6.827, "c": 13.694, "beta": 90.02}, "sites": [["Cu", "1a", 0, 0, 0], ["Cu", "1a", 0.1466, 0, 0.2132], ["Cu", "1a", 0.4761, 0, 0.821], ["Cu", "1a", 0.6485, 0, 0.6078], ["Cu", "1b", 0.1653, 0.5, 0.5029], ["Cu", "1b", 0.4787, 0.5, 0.1052], ["Cu", "1b", 0.6679, 0.5, 0.3199], ["Cu", "1b", 0.9984, 0.5, 0.7226], ["Cu", "2c", 0.3218, 0.2503, 0.6613], ["Cu", "2c", 0.823, 0.2539, 0.1546], ["Mo", "1a", 0.0706, 0, 0.4745], ["Mo", "1a", 0.5701, 0, 0.3474], ["Mo", "1b", 0.5695, 0.5, 0.8493], ["S", "1a", 0.4922, 0, 0.0612], ["S", "1a", 0.988, 0, 0.7615], ["S", "1b", 0.0807, 0.5, 0.9776], ["S", "1b", 0.1514, 0.5, 0.2589], ["S", "1b", 0.6536, 0.5, 0.56], ["O", "1a", 0.0227, 0, 0.3487], ["O", "1a", 0.0497, 0, 0.8639], ["O", "1a", 0.2953, 0, 0.071], ["O", "1a", 0.3611, 0, 0.2854], ["O", "1a", 0.4254, 0, 0.6798], ["O", "1a", 0.5218, 0, 0.4734], ["O", "1a", 0.5512, 0, 0.9581], ["O", "1a", 0.7912, 0, 0.7521], ["O", "1a", 0.8621, 0, 0.5362], ["O", "1a", 0.9285, 0, 0.1338], ["O", "1b", 0.0998, 0.5, 0.363], ["O", "1b", 0.1191, 0.5, 0.8724], ["O", "1b", 0.2159, 0.5, 0.6463], ["O", "1b", 0.2519, 0.5, 0.0319], ["O", "1b", 0.3487, 0.5, 0.2457], ["O", "1b", 0.5894, 0.5, 0.4572], ["O", "1b", 0.6072, 0.5, 0.9766], ["O", "1b", 0.7103, 0.5, 0.1779], ["O", "1b", 0.7792, 0.5, 0.7887], ["O", "1b", 0.8496, 0.5, 0.5677], ["O", "2c", 0.0626, 0.1779, 0.7112], ["O", "2c", 0.0744, 0.322, 0.2105], ["O", "2c", 0.1947, 0.2197, 0.5096], ["O", "2c", 0.4474, 0.2806, 0.8122], ["O", "2c", 0.5669, 0.177, 0.1117], ["O", "2c", 0.5791, 0.3233, 0.6113], ["O", "2c", 0.6948, 0.2195, 0.3139], ["O", "2c", 0.9712, 0.3224, 0.0063]]}}, "notes_on_the_results": {"notes": ["DFT reaches this structure both by itself and after a learned potential has taken the relaxation's first steps. No distortion of lower symmetry was looked for, except any that an order of spins or orbitals brings, so the crystal may be unstable against one.", "Through its 5 to 6 O, each Cu shares edges with 3 to 4 Cu, and corners with 0 to 2 Cu (Cu–O–Cu 123 to 128°), 0 to 2 Mo and 2 to 4 S. Through its 4 O, each Mo shares corners with 6 Cu. Through their 4 O, S1, S2, S4 and S5 each share corners with 7 Cu. Through its 4 O, S3 shares corners with 6 Cu.", "The formation energy is relative to Cu's fitted energy, Mo's fitted energy, orthorhombic S₈ and O₂'s fitted energy.", "The magnetic order is undecided, since the lowest states are too close to rank with confidence. Its opposed Cu moments are equal, as in an antiferromagnet, and it counts as ferrimagnetic only because no symmetry relates their sites.", "Occupations of the d shells' natural orbitals, out of 1 for each spin, with U = 3 eV on Cu and 2.7 eV on Mo: Cu1, majority 1.00 × 2, 0.99 × 2, 0.98 and minority 1.00 × 2, 0.99 × 2, 0.30; Cu2, majority 1.00, 0.99 × 3, 0.98 and minority 1.00, 0.99 × 3, 0.28; Cu3, majority 1.00, 0.99 × 3, 0.98 and minority 0.99 × 3, 0.98, 0.32; Cu4, majority 1.00, 0.99 × 3, 0.98 and minority 1.00, 0.99 × 3, 0.28. Other sites are left out.", "The electrons with a U may settle in several states, and this is the lowest that a search found in this cell.", "The band gap is direct, at Γ. Both edges of the gap belong to the spin of the negative moments."]}, "run_times": {"relaxation_and_ground_state": ["The learned potential PET-MAD, first guess at the structure, which DFT may not use (56 atoms): 29 s on 4 vCPUs (Intel Xeon).", "r²SCAN+U single point, 57 runs (spin-polarised): from 11 s (56 atoms, 8 k-points, light settings) to 5.5 min (112 atoms, 9 k-points, light settings) on 16 vCPUs, summing to 71 min.", "r²SCAN+U single point (56 atoms, 8 k-points, light settings): 33 s on 4 vCPUs (Intel Xeon).", "r²SCAN+U search for the lowest filling of the orbitals, 2 runs (56 atoms, 4 k-points, spin-polarised, light settings): 14 to 15 min each on 4 vCPUs (Intel Xeon).", "r²SCAN+U search for the lowest filling of the orbitals (56 atoms, 4 k-points, spin-polarised, light settings): 39 s on 16 vCPUs (Intel Xeon).", "r²SCAN+U relaxation, 2 runs (56 atoms, spin-polarised): 33 s (8 k-points, 6 steps) and 3.0 min (36 k-points, 8 steps) on 16 vCPUs (Intel Xeon).", "r²SCAN+U single point with band energies, 2 runs (56 atoms, 60 k-points, spin-polarised): 2.8 min (bands at 31 k-points) and 5.6 min (bands at 59 k-points) on 16 vCPUs.", "Together these used 24 vCPU-hours."]}}